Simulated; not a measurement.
{"formula": "Sr2Mn2CuAs2O2", "space_group": "I-4m2", "property": "Bader charges", "method": {"name": "r²SCAN, with Bader's analysis of the density", "program": "our DFT code", "known_error": "In our tests on over 100 crystals, our DFT code's and VASP's mean charges of an element differed by 0.01 e in the median, and by about 0.3 e at most, in perchlorates, where our DFT code's match a calculation with all the electrons."}, "notes": ["Sites are numbered by element in the order of the structure's list, and are given only where an element's atoms differ by 0.05 e or more.", "A Bader charge is not an oxidation state: in a salt it's usually smaller, and in an alloy it also counts how the atoms share the space.", "Our own script averages the atoms' charges, and gives any maximum of the density on a bond between two like atoms of a non-metal or metalloid to those atoms.", "Electrons between the atoms, as in an electride, count as an atom's unless the density has a maximum there.", "The remaining notes are on the crystal's structure and ground state.", "r²SCAN can give a metal moments that are too large, or that the real one lacks, and can choose the wrong order."], "structure": {"cell": {"a": 4.059, "c": 18.593}, "sites": [["Sr", "4e", 0, 0, 0.4099], ["Mn", "2a", 0, 0, 0], ["Mn", "2c", 0, 0.5, 0.25], ["Cu", "2d", 0, 0.5, 0.75], ["As", "4e", 0, 0, 0.1706], ["O", "4f", 0, 0.5, 0.5004]], "relaxed_in": "r²SCAN", "starting_structure": "a calculated one from the Materials Project"}, "values": {"mean_charges_e": {"Sr": 1.5, "Mn": 1.13, "Cu": 0.09, "As": -1.28, "O": -1.4}, "charges_of_unlike_sites_e": {"Mn1": 1.43, "Mn2": 0.84}, "mean_basin_volumes_Å3": {"Sr": 16.8, "Mn": 11.9, "Cu": 14.6, "As": 27.3, "O": 13.3}}, "ground_state": {"method": "r²SCAN", "program": "our DFT code", "energy_above_hull_meV_per_atom": 0, "magnetic_order": "ferrimagnetic"}, "run_times": {"this_property": ["Our DFT code, r²SCAN single point with Bader charges (9 atoms, 576 k-points, spin-polarised): 2.2 min on 4 vCPUs (AMD EPYC)."]}}